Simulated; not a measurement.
{"formula": "Mg2SnO4", "space_group": "Imma", "property": "Seebeck coefficient against doping and temperature", "of": {"carriers": "holes"}, "method": {"name": "Boltzmann equation at a constant relaxation time, on r²SCAN's bands with spin–orbit coupling", "program": "The DFT code and BoltzTraP2 26.3.1", "known_error": "In our only tests with gaps over 1 eV in r²SCAN, on three oxides and TiCoSb, whose gaps reach 2.2 eV, it fell short of all 14 measured coefficients, typically by a third."}, "notes": ["BoltzTraP2 interpolated the bands from 161 k-points that symmetry leaves distinct, and misses further points near the edges by about 2 meV.", "Each mass is that of one parabolic band with as many holes and the same conductivity or Seebeck coefficient.", "While one sign of carrier conducts, the coefficient depends on how the relaxation time changes with energy, and not on its length. The second set of values has scattering in proportion to the density of states, which in doped crystals missed measurements by more, nearly always falling short, and sometimes had the wrong sign.", "Doping only moves the Fermi level in the static crystal's bands, which is crude at 10²¹ per cm³. Phonon drag and polarons are left out, and whether the crystal can be so doped or so heated isn't calculated.", "The remaining notes are on the crystal's structure and ground state.", "The gap in r²SCAN is typically 20 to 30% too narrow, by our tests."], "caution": "Some of these results are doubtful; see the notes after them.", "structure": {"cell": {"a": 6.046, "b": 6.216, "c": 8.596}, "sites": [["Mg", "4c", 0.25, 0.25, 0.25], ["Mg", "4e", 0, 0.25, 0.6371], ["Sn", "4a", 0, 0, 0], ["O", "8h", 0, 0.0181, 0.2357], ["O", "8i", 0.2334, 0.25, 0.0037]], "relaxed_in": "r²SCAN", "starting_structure": "a calculated one from the Materials Project"}, "values": {"net_doping_per_cm3": [1e+18, 1e+19, 1e+20, 1e+21], "seebeck_coefficient_microvolt_per_K": {"300 K": [807, 608, 410, 211], "600 K": [850, 651, 453, 253], "900 K": [872, 674, 476, 276]}, "seebeck_coefficient_with_scattering_by_density_of_states_microvolt_per_K": {"300 K": [807, 609, 411, 216], "600 K": [854, 656, 458, 258], "900 K": [871, 672, 474, 273]}, "seebeck_coefficient_by_axis_microvolt_per_K": {"a": {"300 K": [806, 608, 410, 210], "600 K": [846, 647, 449, 248], "900 K": [863, 665, 466, 266]}, "b": {"300 K": [818, 620, 423, 240], "600 K": [969, 772, 574, 379], "900 K": [1016, 819, 620, 421]}, "c": {"300 K": [815, 618, 420, 225], "600 K": [920, 723, 525, 329], "900 K": [974, 776, 578, 380]}}, "conductivity_over_relaxation_time_1e18_per_ohm_m_s": {"300 K": [0.009, 0.09, 0.9, 8.8], "600 K": [0.008, 0.08, 0.79, 7.8], "900 K": [0.0069, 0.069, 0.69, 6.8]}, "conductivity_over_relaxation_time_by_axis_1e18_per_ohm_m_s": {"a": {"300 K": [0.026, 0.26, 2.6, 26], "600 K": [0.023, 0.23, 2.3, 22], "900 K": [0.019, 0.19, 1.9, 19]}, "b": {"300 K": [0.00023, 0.0023, 0.023, 0.22], "600 K": [0.00035, 0.0035, 0.035, 0.37], "900 K": [0.00057, 0.0057, 0.058, 0.6]}, "c": {"300 K": [0.0006, 0.006, 0.06, 0.59], "600 K": [0.00071, 0.0071, 0.072, 0.73], "900 K": [0.00094, 0.0094, 0.095, 0.98]}}, "fermi_level_below_the_valence_band_top_eV": {"300 K": [-0.19, -0.13, -0.07, -0.01], "600 K": [-0.42, -0.3, -0.18, -0.06], "900 K": [-0.66, -0.48, -0.3, -0.12]}, "conductivity_mass_in_electron_masses": {"300 K": [3.1, 3.1, 3.1, 3.2], "600 K": [3.5, 3.5, 3.5, 3.6], "900 K": [4.1, 4.1, 4.1, 4.2]}, "seebeck_mass_in_electron_masses": {"300 K": [11, 11, 11, 11], "600 K": [7.9, 7.9, 7.9, 7.5], "900 K": [6.3, 6.3, 6.3, 6.0]}, "highest_power_factor_over_relaxation_time_1e10_W_per_m_K2_s": {"300 K": 39, "600 K": 50, "900 K": 52}, "doping_at_that_power_factor_per_cm3": {"300 K": 1e+21, "600 K": 1e+21, "900 K": 1e+21}, "seebeck_coefficient_at_that_power_factor_microvolt_per_K": {"300 K": 211, "600 K": 253, "900 K": 276}, "gap_of_these_bands_eV": 3.47}, "ground_state": {"method": "r²SCAN", "program": "dft", "energy_above_hull_meV_per_atom": 10, "magnetic_order": "none"}, "notes_on_the_results": {"notes": ["The bands have a gap of 3.47 eV, against a gap of 3.46 eV without spin–orbit coupling.", "Within 0.3 eV of their top, the valence bands have maxima at the zone-boundary point k = (0, 0.5, 0.5) (one valley), at a point near k = (0, 0, 0.28) (2 valleys, 0.02 eV lower) and at Γ (one valley, 0.09 eV lower). Here k is in the reciprocal axes of the conventional cell. Valleys with a barrier of under 15 meV between them count as one.", "The values without an axis are for grains of all orientations side by side. It can conduct under 5% as well along b and along c as it does at best, so the coefficient there is of little use.", "The highest power factor is sought among the dopings of 10¹⁷ to 10²¹ per cm³ that give the coefficient the carriers' own sign, and leave the Fermi level within 0.5 eV of the gap. At 300, 600 and 900 K it is still rising at one of those limits.", "The remaining notes are on the crystal's structure and ground state.", "The crystal lies 10 meV per atom above another structure of this formula, one from Alexandria in space group P4_122."]}, "run_times": {"this_property": ["r²SCAN+SOC single point with band energies, 3 runs (14 atoms, 4×4×4 k-mesh): from 8 s (bands at 31 k-points) to 25 s (bands at 124 k-points) on 16 vCPUs (AMD EPYC), summing to 48 s.", "BoltzTraP2, band interpolation and Boltzmann transport (14 atoms, 13 bands, 161 irreducible k-points): 7 s on 4 vCPUs (AMD EPYC).", "BoltzTraP2, band interpolation and search for valleys (14 atoms, 13 bands, 161 irreducible k-points): 3 s on 4 vCPUs (AMD EPYC).", "Together these used 13 vCPU-minutes."]}}